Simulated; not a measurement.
{"material": "amorphous Y₀.₈Zr₀.₂O₁.₁₆N₀.₂₉ on 4H-SiC", "family": "amorphous insulators on GaN and silicon carbide", "design": {"channel": "4H-SiC", "host": "Y", "guest": "Zr", "share": 0.2, "nitrogen": 0.2}, "what": "one periodic stack of amorphous Y₀.₈Zr₀.₂O₁.₁₆N₀.₂₉ and 4H-SiC(0001), with two interfaces", "formula": "Y32Zr8C120H24N14O55Si120", "method": "Quenched from the melt with the learned potential PET-MAD, and partly relaxed in r²SCAN with the channel's inner planes held. The barriers use this stack's line-up, HSE06 edges for the channel, and dielectric-dependent PBE0 edges for the vibrating glass. The channel is two mirrored halves, whose backs are capped with hydrogen and face each other across a gap.", "check_against_measurements": {"summary": "Barriers for holes were compared with 18 photoemission values from three groups, mostly of simple oxides on GaN. A change of insulator within one group's values was 0.63 eV off, against 1.03 eV for predicting no change, but among the metal oxides alone it was hardly better than predicting no change. Barriers for electrons failed the same check (1.6 eV off, no better than no change), and oxynitrides, the interface's own dipole and the other properties are unchecked.", "properties": {"barrier for holes": {"bar": "missed, with an error in a change of 0.63 eV, where 0.5 was allowed and predicting no change gives 1.03", "least_change_taken_as_resolved": "0.65 eV"}}, "failed": {"barrier for electrons": "an error in a change of 1.63 eV, against a bar of 0.50 and 1.60 for predicting no change"}}, "known_limit": "Against 12 measured cases on GaN and SiC, ten of this method's conduction edges were within about 0.8 eV, as often high as low. MgO's was about 3 eV too low, and that of an oxide of Al and Ti 1.5 eV too high. So a change in the barrier for electrons between insulators was no better than predicting none.", "caveats": ["By our own rule, a cell is partly crystallised if its cations' strongest Bragg peak is over half a perfect crystal's. Glassy ones have 0.15 to 0.4 of it, and some lie between.", "The hybrid's gaps of these glasses can miss those of real films by about 2 eV either way. Silica's is 9.9 eV against a measured 8.9 (Afanas'ev and Stesmans, 2000), and MgO's barriers on GaN are 2.3 eV for holes and 0.1 for electrons, against a measured 1.2 and 2.8 (Supardan and colleagues, 2019)."], "quench_ps": 13.8, "partly_crystallised": false, "strongest_bragg_peak_of_the_cations": 0.389, "barriers_ev": {"electrons": -0.531, "holes": 1.386}, "r2scan_gap_at_one_k_point_ev": 1.485, "largest_force_left_ev_angstrom": 0.091, "structure_from_learned_potential": {"lattice_angstrom": [[9.228, 5.328, 0.0], [-9.228, 5.328, 0.0], [0.0, 0.0, 47.472]], "sites_fractional": [["Si", 0.0027, 0.5021, 0.5782], ["Si", 0.1686, 0.8444, 0.5778], ["Si", 0.999, 0.0024, 0.5692], ["Si", 0.1685, 0.337, 0.5783], ["Si", 0.3341, 0.6703, 0.5785], ["Si", 0.3365, 0.1709, 0.5778], ["Si", 0.5028, 0.5059, 0.5781], ["Si", 0.6686, 0.8372, 0.5809], ["Si", 0.499, 0.0052, 0.5785], ["Si", 0.6702, 0.3336, 0.5782], ["Si", 0.8348, 0.6681, 0.5764], ["Si", 0.8359, 0.1714, 0.5784], ["C", 0.1675, 0.6733, 0.5655], ["C", 0.3339, 0.0053, 0.5639], ["C", 0.1684, 0.1694, 0.5645], ["C", 0.3349, 0.5037, 0.5646], ["C", 0.5019, 0.8368, 0.5656], ["C", 0.5012, 0.3372, 0.5648], ["C", 0.6687, 0.6714, 0.5648], ["C", 0.8315, 0.0011, 0.5641], ["C", 0.6672, 0.1668, 0.564], ["C", 0.8368, 0.5024, 0.5642], ["C", 0.0005, 0.8356, 0.563], ["C", 0.0036, 0.3378, 0.5642], ["Si", 0.167, 0.6678, 0.5249], ["Si", 0.3341, 0.001, 0.5243], ["Si", 0.1678, 0.168, 0.5236], ["Si", 0.3337, 0.5011, 0.5247], ["Si", 0.5006, 0.8338, 0.5253], ["Si", 0.5005, 0.334, 0.5248], ["Si", 0.6662, 0.6673, 0.5248], ["Si", 0.8314, 0.9996, 0.5238], ["Si", 0.6666, 0.1666, 0.5247], ["Si", 0.8338, 0.4997, 0.5245], ["Si", 0.0, 0.8328, 0.5231], ["Si", 0.0005, 0.3349, 0.5246], ["C", 0.1667, 0.5, 0.5111], ["C", 0.3333, 0.8333, 0.5111], ["C", 0.1667, 1.0, 0.5111], ["C", 0.3333, 0.3333, 0.5111], ["C", 0.5, 0.6667, 0.5111], ["C", 0.5, 0.1667, 0.5111], ["C", 0.6667, 0.5, 0.5111], ["C", 0.8333, 0.8333, 0.5111], ["C", 0.6667, 1.0, 0.5111], ["C", 0.8333, 0.3333, 0.5111], ["C", 0.0, 0.6667, 0.5111], ["C", 0.0, 0.1667, 0.5111], ["Si", 0.1667, 0.5, 0.4712], ["Si", 0.3333, 0.8333, 0.4712], ["Si", 0.1667, 1.0, 0.4712], ["Si", 0.3333, 0.3333, 0.4712], ["Si", 0.5, 0.6667, 0.4712], ["Si", 0.5, 0.1667, 0.4712], ["Si", 0.6667, 0.5, 0.4712], ["Si", 0.8333, 0.8333, 0.4712], ["Si", 0.6667, 1.0, 0.4712], ["Si", 0.8333, 0.3333, 0.4712], ["Si", 0.0, 0.6667, 0.4712], ["Si", 0.0, 0.1667, 0.4712], ["C", 0.1667, 0.6667, 0.4579], ["C", 0.3333, 0.0, 0.4579], ["C", 0.1667, 0.1667, 0.4579], ["C", 0.3333, 0.5, 0.4579], ["C", 0.5, 0.8333, 0.4579], ["C", 0.5, 0.3333, 0.4579], ["C", 0.6667, 0.6667, 0.4579], ["C", 0.8333, 0.0, 0.4579], ["C", 0.6667, 0.1667, 0.4579], ["C", 0.8333, 0.5, 0.4579], ["C", 0.0, 0.8333, 0.4579], ["C", 0.0, 0.3333, 0.4579], ["Si", 0.1667, 0.6667, 0.4181], ["Si", 0.3333, 0.0, 0.4181], ["Si", 0.1667, 0.1667, 0.4181], ["Si", 0.3333, 0.5, 0.4181], ["Si", 0.5, 0.8333, 0.4181], ["Si", 0.5, 0.3333, 0.4181], ["Si", 0.6667, 0.6667, 0.4181], ["Si", 0.8333, 0.0, 0.4181], ["Si", 0.6667, 0.1667, 0.4181], ["Si", 0.8333, 0.5, 0.4181], ["Si", 0.0, 0.8333, 0.4181], ["Si", 0.0, 0.3333, 0.4181], ["C", 1.0, 0.5, 0.405], ["C", 0.1667, 0.8333, 0.405], ["C", 0.0, 0.0, 0.405], ["C", 0.1667, 0.3333, 0.405], ["C", 0.3333, 0.6667, 0.405], ["C", 0.3333, 0.1667, 0.405], ["C", 0.5, 0.5, 0.405], ["C", 0.6667, 0.8333, 0.405], ["C", 0.5, 1.0, 0.405], ["C", 0.6667, 0.3333, 0.405], ["C", 0.8333, 0.6667, 0.405], ["C", 0.8333, 0.1667, 0.405], ["Si", 1.0, 0.5, 0.3651], ["Si", 0.1667, 0.8333, 0.3651], ["Si", 0.0, 0.0, 0.3651], ["Si", 0.1667, 0.3333, 0.3651], ["Si", 0.3333, 0.6667, 0.3651], ["Si", 0.3333, 0.1667, 0.3651], ["Si", 0.5, 0.5, 0.3651], ["Si", 0.6667, 0.8333, 0.3651], ["Si", 0.5, 1.0, 0.3651], ["Si", 0.6667, 0.3333, 0.3651], ["Si", 0.8333, 0.6667, 0.3651], ["Si", 0.8333, 0.1667, 0.3651], ["C", 0.1667, 0.6667, 0.3518], ["C", 0.3333, 0.0, 0.3518], ["C", 0.1667, 0.1667, 0.3518], ["C", 0.3333, 0.5, 0.3518], ["C", 0.5, 0.8333, 0.3518], ["C", 0.5, 0.3333, 0.3518], ["C", 0.6667, 0.6667, 0.3518], ["C", 0.8333, 0.0, 0.3518], ["C", 0.6667, 0.1667, 0.3518], ["C", 0.8333, 0.5, 0.3518], ["C", 0.0, 0.8333, 0.3518], ["C", 0.0, 0.3333, 0.3518], ["H", 0.1667, 0.6667, 0.3293], ["H", 0.3333, 0.0, 0.3293], ["H", 0.1667, 0.1667, 0.3293], ["H", 0.3333, 0.5, 0.3293], ["H", 0.5, 0.8333, 0.3293], ["H", 0.5, 0.3333, 0.3293], ["H", 0.6667, 0.6667, 0.3293], ["H", 0.8333, 0.0, 0.3293], ["H", 0.6667, 0.1667, 0.3293], ["H", 0.8333, 0.5, 0.3293], ["H", 0.0, 0.8333, 0.3293], ["H", 0.0, 0.3333, 0.3293], ["Si", 0.9977, 0.4981, 0.9987], ["Si", 0.1589, 0.8285, 0.9999], ["Si", 0.9942, 0.9964, 0.001], ["Si", 0.1736, 0.3387, 0.0004], ["Si", 0.3286, 0.67, 0.0006], ["Si", 0.3246, 0.1577, 0.9994], ["Si", 0.4979, 0.5021, 1.0], ["Si", 0.6629, 0.833, 0.9996], ["Si", 0.4971, 0.0034, 0.9989], ["Si", 0.6611, 0.3344, 0.9995], ["Si", 0.8307, 0.6681, 0.0004], ["Si", 0.8327, 0.168, 0.9997], ["C", 0.1606, 0.6642, 0.0136], ["C", 0.3282, 0.9961, 0.0134], ["C", 0.1626, 0.165, 0.013], ["C", 0.3348, 0.5047, 0.0138], ["C", 0.499, 0.8362, 0.0129], ["C", 0.4927, 0.3307, 0.0125], ["C", 0.6644, 0.6675, 0.0131], ["C", 0.8289, 0.9995, 0.0132], ["C", 0.6667, 0.1699, 0.0126], ["C", 0.8305, 0.5001, 0.0126], ["C", 0.9957, 0.8325, 0.0139], ["C", 0.001, 0.3332, 0.0125], ["Si", 0.1654, 0.6661, 0.053], ["Si", 0.3325, 0.9992, 0.0528], ["Si", 0.1661, 0.1663, 0.0529], ["Si", 0.3337, 0.5009, 0.0532], ["Si", 0.5001, 0.8341, 0.0527], ["Si", 0.4985, 0.3326, 0.0526], ["Si", 0.6661, 0.6668, 0.053], ["Si", 0.8322, 0.9999, 0.053], ["Si", 0.6668, 0.1674, 0.0526], ["Si", 0.8331, 0.5, 0.0526], ["Si", 0.9995, 0.8331, 0.0533], ["Si", 0.0002, 0.3335, 0.0526], ["C", 0.1667, 0.5, 0.0662], ["C", 0.3333, 0.8333, 0.0662], ["C", 0.1667, 1.0, 0.0662], ["C", 0.3333, 0.3333, 0.0662], ["C", 0.5, 0.6667, 0.0662], ["C", 0.5, 0.1667, 0.0662], ["C", 0.6667, 0.5, 0.0662], ["C", 0.8333, 0.8333, 0.0662], ["C", 0.6667, 1.0, 0.0662], ["C", 0.8333, 0.3333, 0.0662], ["C", 0.0, 0.6667, 0.0662], ["C", 0.0, 0.1667, 0.0662], ["Si", 0.1667, 0.5, 0.1061], ["Si", 0.3333, 0.8333, 0.1061], ["Si", 0.1667, 1.0, 0.1061], ["Si", 0.3333, 0.3333, 0.1061], ["Si", 0.5, 0.6667, 0.1061], ["Si", 0.5, 0.1667, 0.1061], ["Si", 0.6667, 0.5, 0.1061], ["Si", 0.8333, 0.8333, 0.1061], ["Si", 0.6667, 1.0, 0.1061], ["Si", 0.8333, 0.3333, 0.1061], ["Si", 0.0, 0.6667, 0.1061], ["Si", 0.0, 0.1667, 0.1061], ["C", 0.1667, 0.6667, 0.1194], ["C", 0.3333, 0.0, 0.1194], ["C", 0.1667, 0.1667, 0.1194], ["C", 0.3333, 0.5, 0.1194], ["C", 0.5, 0.8333, 0.1194], ["C", 0.5, 0.3333, 0.1194], ["C", 0.6667, 0.6667, 0.1194], ["C", 0.8333, 0.0, 0.1194], ["C", 0.6667, 0.1667, 0.1194], ["C", 0.8333, 0.5, 0.1194], ["C", 0.0, 0.8333, 0.1194], ["C", 0.0, 0.3333, 0.1194], ["Si", 0.1667, 0.6667, 0.1591], ["Si", 0.3333, 0.0, 0.1591], ["Si", 0.1667, 0.1667, 0.1591], ["Si", 0.3333, 0.5, 0.1591], ["Si", 0.5, 0.8333, 0.1591], ["Si", 0.5, 0.3333, 0.1591], ["Si", 0.6667, 0.6667, 0.1591], ["Si", 0.8333, 0.0, 0.1591], ["Si", 0.6667, 0.1667, 0.1591], ["Si", 0.8333, 0.5, 0.1591], ["Si", 0.0, 0.8333, 0.1591], ["Si", 0.0, 0.3333, 0.1591], ["C", 1.0, 0.5, 0.1723], ["C", 0.1667, 0.8333, 0.1723], ["C", 0.0, 0.0, 0.1723], ["C", 0.1667, 0.3333, 0.1723], ["C", 0.3333, 0.6667, 0.1723], ["C", 0.3333, 0.1667, 0.1723], ["C", 0.5, 0.5, 0.1723], ["C", 0.6667, 0.8333, 0.1723], ["C", 0.5, 1.0, 0.1723], ["C", 0.6667, 0.3333, 0.1723], ["C", 0.8333, 0.6667, 0.1723], ["C", 0.8333, 0.1667, 0.1723], ["Si", 1.0, 0.5, 0.2122], ["Si", 0.1667, 0.8333, 0.2122], ["Si", 0.0, 0.0, 0.2122], ["Si", 0.1667, 0.3333, 0.2122], ["Si", 0.3333, 0.6667, 0.2122], ["Si", 0.3333, 0.1667, 0.2122], ["Si", 0.5, 0.5, 0.2122], ["Si", 0.6667, 0.8333, 0.2122], ["Si", 0.5, 1.0, 0.2122], ["Si", 0.6667, 0.3333, 0.2122], ["Si", 0.8333, 0.6667, 0.2122], ["Si", 0.8333, 0.1667, 0.2122], ["C", 0.1667, 0.6667, 0.2254], ["C", 0.3333, 0.0, 0.2254], ["C", 0.1667, 0.1667, 0.2254], ["C", 0.3333, 0.5, 0.2254], ["C", 0.5, 0.8333, 0.2254], ["C", 0.5, 0.3333, 0.2254], ["C", 0.6667, 0.6667, 0.2254], ["C", 0.8333, 0.0, 0.2254], ["C", 0.6667, 0.1667, 0.2254], ["C", 0.8333, 0.5, 0.2254], ["C", 0.0, 0.8333, 0.2254], ["C", 0.0, 0.3333, 0.2254], ["H", 0.1667, 0.6667, 0.248], ["H", 0.3333, 0.0, 0.248], ["H", 0.1667, 0.1667, 0.248], ["H", 0.3333, 0.5, 0.248], ["H", 0.5, 0.8333, 0.248], ["H", 0.5, 0.3333, 0.248], ["H", 0.6667, 0.6667, 0.248], ["H", 0.8333, 0.0, 0.248], ["H", 0.6667, 0.1667, 0.248], ["H", 0.8333, 0.5, 0.248], ["H", 0.0, 0.8333, 0.248], ["H", 0.0, 0.3333, 0.248], ["N", 0.2724, 0.4844, 0.8129], ["O", 0.5998, 0.2474, 0.8012], ["Y", 0.7039, 0.6792, 0.6407], ["O", 0.6354, 0.3848, 0.9093], ["Y", 0.2607, 0.4581, 0.762], ["O", 0.5834, 0.411, 0.8529], ["O", 0.6518, 0.3465, 0.9651], ["O", 0.384, 0.6612, 0.6729], ["N", 0.7818, 0.3157, 0.7162], ["O", 0.1263, 0.183, 0.8594], ["O", 0.7492, 0.2644, 0.8451], ["Y", 0.645, 0.278, 0.7557], ["O", 0.7646, 0.5215, 0.7681], ["N", 0.5049, 0.6485, 0.7676], ["Y", 0.5451, 0.8678, 0.8737], ["Zr", 0.7169, 0.6938, 0.7626], ["O", 0.8538, 0.6818, 0.6105], ["Zr", 0.1271, 0.0266, 0.8801], ["O", 0.5144, 0.5152, 0.6129], ["Y", 0.5666, 0.2152, 0.8754], ["O", 0.4504, 0.8954, 0.718], ["O", 0.4607, 0.194, 0.7286], ["Y", 0.7805, 0.533, 0.7023], ["N", 0.0654, 0.4058, 0.8587], ["O", 0.891, 0.8494, 0.6634], ["O", 0.3329, 0.173, 0.6129], ["Y", 0.2, 0.4836, 0.6434], ["O", 0.998, 0.5713, 0.8109], ["N", 0.7277, 0.7092, 0.7208], ["Y", 0.8306, 0.505, 0.9392], ["O", 0.7426, 0.9519, 0.8484], ["Y", 0.736, 0.464, 0.8187], ["Y", 0.6504, 0.0043, 0.9373], ["Y", 0.8805, 0.8952, 0.8238], ["O", 0.7015, 0.6678, 0.8149], ["O", 0.6923, 0.1061, 0.8952], ["Zr", 0.2682, 0.025, 0.6465], ["Y", 0.0421, 0.6347, 0.761], ["O", 0.6528, 0.7782, 0.9105], ["Y", 0.1969, 0.8011, 0.8261], ["O", 0.4721, 0.9997, 0.6124], ["Y", 0.8895, 0.176, 0.8664], ["O", 0.883, 0.1661, 0.8138], ["O", 0.0209, 0.3493, 0.7697], ["Y", 0.9724, 0.9186, 0.7051], ["O", 0.3106, 0.1411, 0.9648], ["O", 0.4742, 0.0075, 0.8484], ["O", 0.84, 0.161, 0.9643], ["Y", 0.5244, 0.3462, 0.6374], ["O", 0.7985, 0.5308, 0.6583], ["O", 0.3224, 0.6747, 0.9668], ["O", 0.9462, 0.1045, 0.7229], ["Y", 0.6275, 0.5709, 0.8852], ["Y", 0.8731, 0.1098, 0.765], ["Y", 0.4854, 0.6054, 0.7072], ["O", 0.4269, 0.8339, 0.9138], ["O", 0.6839, 0.042, 0.6651], ["Y", 0.3099, 0.9324, 0.9377], ["N", 0.971, 0.0141, 0.9085], ["O", 0.1973, 0.346, 0.9661], ["O", 0.0169, 0.727, 0.7194], ["Y", 0.4409, 0.643, 0.9361], ["O", 0.0063, 0.2716, 0.665], ["O", 0.6487, 0.0674, 0.7712], ["Y", 0.584, 0.1019, 0.6975], ["N", 0.6779, 0.8445, 0.6172], ["Zr", 0.8388, 0.8266, 0.9332], ["O", 0.182, 0.3356, 0.612], ["Y", 0.0313, 0.1813, 0.9431], ["O", 0.0151, 0.5063, 0.614], ["O", 0.3287, 0.667, 0.6132], ["O", 0.2897, 0.3797, 0.7211], ["Zr", 0.3602, 0.2541, 0.7001], ["Y", 0.8311, 0.3197, 0.6412], ["Zr", 0.0422, 0.4026, 0.8165], ["O", 0.0647, 0.5403, 0.6739], ["O", 0.3266, 0.0981, 0.9012], ["Y", 0.9997, 0.3283, 0.7071], ["O", 0.22, 0.8261, 0.7825], ["Y", 0.2733, 0.4204, 0.8616], ["O", 0.1533, 0.8667, 0.6118], ["Zr", 0.4889, 0.6555, 0.8131], ["O", 0.8445, 0.6766, 0.9093], ["N", 0.4986, 0.0165, 0.9635], ["Zr", 0.6391, 0.0915, 0.8164], ["Y", 0.8787, 0.05, 0.6449], ["O", 0.4992, 0.509, 0.9651], ["O", 0.403, 0.4572, 0.9065], ["O", 0.4851, 0.8404, 0.8101], ["Y", 0.452, 0.3197, 0.9382], ["O", 0.4603, 0.1579, 0.6675], ["N", 0.5214, 0.449, 0.6829], ["Y", 0.2308, 0.7249, 0.6994], ["O", 0.8292, 0.6757, 0.9655], ["O", 0.2471, 0.8406, 0.6607], ["Y", 0.0176, 0.6792, 0.641], ["O", 0.141, 0.8188, 0.9661], ["O", 0.8637, 0.9021, 0.7775], ["Y", 0.4202, 0.8304, 0.7615], ["O", 0.6664, 0.8312, 0.9641], ["N", 0.2238, 0.6211, 0.7419], ["O", 0.4838, 0.644, 0.8582], ["N", 0.854, 0.1744, 0.6128], ["O", 0.9853, 0.4863, 0.9646], ["N", 0.6798, 0.3324, 0.613], ["Y", 0.4954, 0.8557, 0.6395], ["N", 0.065, 0.8831, 0.8466], ["O", 0.9795, 0.9881, 0.9661], ["N", 0.1822, 0.0853, 0.6786]]}, "structure_after_r2scan": {"lattice_angstrom": [[9.228, 5.328, 0.0], [-9.228, 5.328, 0.0], [0.0, 0.0, 47.472]], "sites_fractional": [["Si", 0.0026, 0.4972, 0.5779], ["Si", 0.1686, 0.8392, 0.5775], ["Si", 0.9992, 0.9998, 0.5691], ["Si", 0.1687, 0.3331, 0.5777], ["Si", 0.3337, 0.6659, 0.5784], ["Si", 0.3337, 0.1643, 0.5773], ["Si", 0.5026, 0.5032, 0.578], ["Si", 0.6706, 0.8325, 0.581], ["Si", 0.4987, 0.001, 0.5788], ["Si", 0.6712, 0.3325, 0.5786], ["Si", 0.8364, 0.665, 0.5768], ["Si", 0.8354, 0.1679, 0.578], ["C", 0.1674, 0.6691, 0.5654], ["C", 0.334, 0.0007, 0.5638], ["C", 0.1684, 0.1663, 0.5639], ["C", 0.3351, 0.5009, 0.5644], ["C", 0.5024, 0.8337, 0.566], ["C", 0.5002, 0.3335, 0.5652], ["C", 0.67, 0.6676, 0.5648], ["C", 0.8317, 0.9983, 0.564], ["C", 0.6663, 0.1646, 0.5643], ["C", 0.8375, 0.4998, 0.5642], ["C", 0.001, 0.8332, 0.5632], ["C", 0.0034, 0.334, 0.5639], ["Si", 0.167, 0.6671, 0.5249], ["Si", 0.3342, 0.0001, 0.5243], ["Si", 0.1675, 0.1674, 0.5234], ["Si", 0.3337, 0.5007, 0.5247], ["Si", 0.5008, 0.8332, 0.5255], ["Si", 0.5004, 0.3332, 0.525], ["Si", 0.6665, 0.6666, 0.5249], ["Si", 0.8317, 0.9992, 0.5238], ["Si", 0.6663, 0.1663, 0.5249], ["Si", 0.8337, 0.4991, 0.5246], ["Si", 0.9999, 0.8325, 0.5232], ["Si", 0.0005, 0.3342, 0.5245], ["C", 0.1667, 0.5, 0.5111], ["C", 0.3333, 0.8333, 0.5111], ["C", 0.1667, 1.0, 0.5111], ["C", 0.3333, 0.3333, 0.5111], ["C", 0.5, 0.6667, 0.5111], ["C", 0.5, 0.1667, 0.5111], ["C", 0.6667, 0.5, 0.5111], ["C", 0.8333, 0.8333, 0.5111], ["C", 0.6667, 1.0, 0.5111], ["C", 0.8333, 0.3333, 0.5111], ["C", 0.0, 0.6667, 0.5111], ["C", 0.0, 0.1667, 0.5111], ["Si", 0.1667, 0.5, 0.4712], ["Si", 0.3333, 0.8333, 0.4712], ["Si", 0.1667, 1.0, 0.4712], ["Si", 0.3333, 0.3333, 0.4712], ["Si", 0.5, 0.6667, 0.4712], ["Si", 0.5, 0.1667, 0.4712], ["Si", 0.6667, 0.5, 0.4712], ["Si", 0.8333, 0.8333, 0.4712], ["Si", 0.6667, 1.0, 0.4712], ["Si", 0.8333, 0.3333, 0.4712], ["Si", 0.0, 0.6667, 0.4712], ["Si", 0.0, 0.1667, 0.4712], ["C", 0.1667, 0.6667, 0.4579], ["C", 0.3333, 0.0, 0.4579], ["C", 0.1667, 0.1667, 0.4579], ["C", 0.3333, 0.5, 0.4579], ["C", 0.5, 0.8333, 0.4579], ["C", 0.5, 0.3333, 0.4579], ["C", 0.6667, 0.6667, 0.4579], ["C", 0.8333, 0.0, 0.4579], ["C", 0.6667, 0.1667, 0.4579], ["C", 0.8333, 0.5, 0.4579], ["C", 0.0, 0.8333, 0.4579], ["C", 0.0, 0.3333, 0.4579], ["Si", 0.1667, 0.6667, 0.4181], ["Si", 0.3333, 0.0, 0.4181], ["Si", 0.1667, 0.1667, 0.4181], ["Si", 0.3333, 0.5, 0.4181], ["Si", 0.5, 0.8333, 0.4181], ["Si", 0.5, 0.3333, 0.4181], ["Si", 0.6667, 0.6667, 0.4181], ["Si", 0.8333, 0.0, 0.4181], ["Si", 0.6667, 0.1667, 0.4181], ["Si", 0.8333, 0.5, 0.4181], ["Si", 0.0, 0.8333, 0.4181], ["Si", 0.0, 0.3333, 0.4181], ["C", 1.0, 0.5, 0.405], ["C", 0.1667, 0.8333, 0.405], ["C", 0.0, 0.0, 0.405], ["C", 0.1667, 0.3333, 0.405], ["C", 0.3333, 0.6667, 0.405], ["C", 0.3333, 0.1667, 0.405], ["C", 0.5, 0.5, 0.405], ["C", 0.6667, 0.8333, 0.405], ["C", 0.5, 1.0, 0.405], ["C", 0.6667, 0.3333, 0.405], ["C", 0.8333, 0.6667, 0.405], ["C", 0.8333, 0.1667, 0.405], ["Si", 1.0, 0.5, 0.3651], ["Si", 0.1667, 0.8333, 0.3651], ["Si", 0.0, 0.0, 0.3651], ["Si", 0.1667, 0.3333, 0.3651], ["Si", 0.3333, 0.6667, 0.3651], ["Si", 0.3333, 0.1667, 0.3651], ["Si", 0.5, 0.5, 0.3651], ["Si", 0.6667, 0.8333, 0.3651], ["Si", 0.5, 1.0, 0.3651], ["Si", 0.6667, 0.3333, 0.3651], ["Si", 0.8333, 0.6667, 0.3651], ["Si", 0.8333, 0.1667, 0.3651], ["C", 0.1667, 0.6667, 0.3518], ["C", 0.3333, 0.0, 0.3518], ["C", 0.1667, 0.1667, 0.3518], ["C", 0.3333, 0.5, 0.3518], ["C", 0.5, 0.8333, 0.3518], ["C", 0.5, 0.3333, 0.3518], ["C", 0.6667, 0.6667, 0.3518], ["C", 0.8333, 0.0, 0.3518], ["C", 0.6667, 0.1667, 0.3518], ["C", 0.8333, 0.5, 0.3518], ["C", 0.0, 0.8333, 0.3518], ["C", 0.0, 0.3333, 0.3518], ["H", 0.1667, 0.6667, 0.3293], ["H", 0.3333, 0.0, 0.3293], ["H", 0.1667, 0.1667, 0.3293], ["H", 0.3333, 0.5, 0.3293], ["H", 0.5, 0.8333, 0.3293], ["H", 0.5, 0.3333, 0.3293], ["H", 0.6667, 0.6667, 0.3293], ["H", 0.8333, 0.0, 0.3293], ["H", 0.6667, 0.1667, 0.3293], ["H", 0.8333, 0.5, 0.3293], ["H", 0.0, 0.8333, 0.3293], ["H", 0.0, 0.3333, 0.3293], ["Si", 0.0013, 0.4998, 0.9997], ["Si", 0.1599, 0.8292, 0.9996], ["Si", 0.99, 0.9894, 0.0019], ["Si", 0.171, 0.3445, 0.9996], ["Si", 0.3316, 0.6723, 0.9998], ["Si", 0.3214, 0.1599, 0.9997], ["Si", 0.4994, 0.4968, 0.9997], ["Si", 0.6633, 0.8301, 0.9997], ["Si", 0.4991, 0.005, 0.9977], ["Si", 0.6666, 0.3333, 0.0004], ["Si", 0.8313, 0.6649, 0.0006], ["Si", 0.8407, 0.1688, 0.9996], ["C", 0.1647, 0.6665, 0.0135], ["C", 0.3294, 0.9983, 0.0124], ["C", 0.1588, 0.1658, 0.0123], ["C", 0.3372, 0.5057, 0.0129], ["C", 0.5002, 0.8371, 0.0123], ["C", 0.4945, 0.3278, 0.0125], ["C", 0.6645, 0.6646, 0.0129], ["C", 0.8285, 0.9969, 0.0135], ["C", 0.6698, 0.1678, 0.0121], ["C", 0.8328, 0.4998, 0.0132], ["C", 0.9965, 0.8293, 0.0143], ["C", 0.0021, 0.3352, 0.0133], ["Si", 0.1664, 0.6666, 0.0529], ["Si", 0.3329, 0.9995, 0.0525], ["Si", 0.1649, 0.1666, 0.0528], ["Si", 0.3341, 0.5013, 0.0528], ["Si", 0.5002, 0.8344, 0.0525], ["Si", 0.4987, 0.3319, 0.0527], ["Si", 0.666, 0.6663, 0.0529], ["Si", 0.8319, 0.9994, 0.0532], ["Si", 0.6673, 0.1665, 0.0525], ["Si", 0.8336, 0.5001, 0.053], ["Si", 0.9995, 0.8322, 0.0535], ["Si", 0.0003, 0.3336, 0.053], ["C", 0.1667, 0.5, 0.0662], ["C", 0.3333, 0.8333, 0.0662], ["C", 0.1667, 1.0, 0.0662], ["C", 0.3333, 0.3333, 0.0662], ["C", 0.5, 0.6667, 0.0662], ["C", 0.5, 0.1667, 0.0662], ["C", 0.6667, 0.5, 0.0662], ["C", 0.8333, 0.8333, 0.0662], ["C", 0.6667, 1.0, 0.0662], ["C", 0.8333, 0.3333, 0.0662], ["C", 0.0, 0.6667, 0.0662], ["C", 0.0, 0.1667, 0.0662], ["Si", 0.1667, 0.5, 0.1061], ["Si", 0.3333, 0.8333, 0.1061], ["Si", 0.1667, 1.0, 0.1061], ["Si", 0.3333, 0.3333, 0.1061], ["Si", 0.5, 0.6667, 0.1061], ["Si", 0.5, 0.1667, 0.1061], ["Si", 0.6667, 0.5, 0.1061], ["Si", 0.8333, 0.8333, 0.1061], ["Si", 0.6667, 1.0, 0.1061], ["Si", 0.8333, 0.3333, 0.1061], ["Si", 0.0, 0.6667, 0.1061], ["Si", 0.0, 0.1667, 0.1061], ["C", 0.1667, 0.6667, 0.1194], ["C", 0.3333, 0.0, 0.1194], ["C", 0.1667, 0.1667, 0.1194], ["C", 0.3333, 0.5, 0.1194], ["C", 0.5, 0.8333, 0.1194], ["C", 0.5, 0.3333, 0.1194], ["C", 0.6667, 0.6667, 0.1194], ["C", 0.8333, 0.0, 0.1194], ["C", 0.6667, 0.1667, 0.1194], ["C", 0.8333, 0.5, 0.1194], ["C", 0.0, 0.8333, 0.1194], ["C", 0.0, 0.3333, 0.1194], ["Si", 0.1667, 0.6667, 0.1591], ["Si", 0.3333, 0.0, 0.1591], ["Si", 0.1667, 0.1667, 0.1591], ["Si", 0.3333, 0.5, 0.1591], ["Si", 0.5, 0.8333, 0.1591], ["Si", 0.5, 0.3333, 0.1591], ["Si", 0.6667, 0.6667, 0.1591], ["Si", 0.8333, 0.0, 0.1591], ["Si", 0.6667, 0.1667, 0.1591], ["Si", 0.8333, 0.5, 0.1591], ["Si", 0.0, 0.8333, 0.1591], ["Si", 0.0, 0.3333, 0.1591], ["C", 1.0, 0.5, 0.1723], ["C", 0.1667, 0.8333, 0.1723], ["C", 0.0, 0.0, 0.1723], ["C", 0.1667, 0.3333, 0.1723], ["C", 0.3333, 0.6667, 0.1723], ["C", 0.3333, 0.1667, 0.1723], ["C", 0.5, 0.5, 0.1723], ["C", 0.6667, 0.8333, 0.1723], ["C", 0.5, 1.0, 0.1723], ["C", 0.6667, 0.3333, 0.1723], ["C", 0.8333, 0.6667, 0.1723], ["C", 0.8333, 0.1667, 0.1723], ["Si", 1.0, 0.5, 0.2122], ["Si", 0.1667, 0.8333, 0.2122], ["Si", 0.0, 0.0, 0.2122], ["Si", 0.1667, 0.3333, 0.2122], ["Si", 0.3333, 0.6667, 0.2122], ["Si", 0.3333, 0.1667, 0.2122], ["Si", 0.5, 0.5, 0.2122], ["Si", 0.6667, 0.8333, 0.2122], ["Si", 0.5, 1.0, 0.2122], ["Si", 0.6667, 0.3333, 0.2122], ["Si", 0.8333, 0.6667, 0.2122], ["Si", 0.8333, 0.1667, 0.2122], ["C", 0.1667, 0.6667, 0.2254], ["C", 0.3333, 0.0, 0.2254], ["C", 0.1667, 0.1667, 0.2254], ["C", 0.3333, 0.5, 0.2254], ["C", 0.5, 0.8333, 0.2254], ["C", 0.5, 0.3333, 0.2254], ["C", 0.6667, 0.6667, 0.2254], ["C", 0.8333, 0.0, 0.2254], ["C", 0.6667, 0.1667, 0.2254], ["C", 0.8333, 0.5, 0.2254], ["C", 0.0, 0.8333, 0.2254], ["C", 0.0, 0.3333, 0.2254], ["H", 0.1667, 0.6667, 0.248], ["H", 0.3333, 0.0, 0.248], ["H", 0.1667, 0.1667, 0.248], ["H", 0.3333, 0.5, 0.248], ["H", 0.5, 0.8333, 0.248], ["H", 0.5, 0.3333, 0.248], ["H", 0.6667, 0.6667, 0.248], ["H", 0.8333, 0.0, 0.248], ["H", 0.6667, 0.1667, 0.248], ["H", 0.8333, 0.5, 0.248], ["H", 0.0, 0.8333, 0.248], ["H", 0.0, 0.3333, 0.248], ["N", 0.2828, 0.4499, 0.8137], ["O", 0.6316, 0.2281, 0.8029], ["Y", 0.7085, 0.6648, 0.6418], ["O", 0.6598, 0.3616, 0.909], ["Y", 0.2706, 0.4287, 0.7627], ["O", 0.6106, 0.388, 0.8534], ["O", 0.6684, 0.3439, 0.9658], ["O", 0.3985, 0.6508, 0.6732], ["N", 0.8012, 0.2959, 0.7175], ["O", 0.1518, 0.1499, 0.8601], ["O", 0.776, 0.2264, 0.8462], ["Y", 0.6617, 0.2534, 0.7571], ["O", 0.7794, 0.497, 0.7686], ["N", 0.5133, 0.6191, 0.7681], ["Y", 0.5555, 0.8347, 0.8754], ["Zr", 0.7281, 0.6683, 0.7629], ["O", 0.8602, 0.6762, 0.6109], ["Zr", 0.1339, 0.9869, 0.8808], ["O", 0.5125, 0.5119, 0.6128], ["Y", 0.5899, 0.19, 0.8753], ["O", 0.4577, 0.8868, 0.72], ["O", 0.4858, 0.1918, 0.7284], ["Y", 0.8099, 0.5188, 0.7048], ["N", 0.082, 0.3683, 0.8613], ["O", 0.8798, 0.847, 0.6651], ["O", 0.3241, 0.1553, 0.6123], ["Y", 0.2098, 0.4731, 0.6435], ["O", 0.0111, 0.5361, 0.8129], ["N", 0.7345, 0.6778, 0.7211], ["Y", 0.8484, 0.5003, 0.9397], ["O", 0.7486, 0.9334, 0.8463], ["Y", 0.76, 0.4484, 0.8187], ["Y", 0.6791, 0.0145, 0.9407], ["Y", 0.8978, 0.8823, 0.8223], ["O", 0.7167, 0.6474, 0.8142], ["O", 0.6981, 0.0685, 0.8961], ["Zr", 0.2871, 0.0056, 0.6455], ["Y", 0.0537, 0.5873, 0.7617], ["O", 0.6525, 0.7468, 0.9107], ["Y", 0.201, 0.7621, 0.8262], ["O", 0.4718, 0.9914, 0.613], ["Y", 0.9092, 0.1373, 0.8708], ["O", 0.9287, 0.1329, 0.8129], ["O", 0.0295, 0.3397, 0.7703], ["Y", 0.9777, 0.9013, 0.7051], ["O", 0.293, 0.1531, 0.9647], ["O", 0.4947, 0.9858, 0.8486], ["O", 0.863, 0.1623, 0.9648], ["Y", 0.5079, 0.3313, 0.6354], ["O", 0.819, 0.5371, 0.661], ["O", 0.3338, 0.6884, 0.9654], ["O", 0.9636, 0.0882, 0.7231], ["Y", 0.6416, 0.5449, 0.8862], ["Y", 0.8895, 0.091, 0.7652], ["Y", 0.4874, 0.5793, 0.7073], ["O", 0.4031, 0.7695, 0.9096], ["O", 0.6866, 0.028, 0.665], ["Y", 0.3129, 0.8714, 0.9371], ["N", 0.9791, 0.0011, 0.9082], ["O", 0.188, 0.3628, 0.9651], ["O", 0.0294, 0.6951, 0.721], ["Y", 0.4353, 0.611, 0.9369], ["O", 0.0139, 0.2574, 0.6641], ["O", 0.6644, 0.0367, 0.7734], ["Y", 0.5945, 0.0887, 0.6982], ["N", 0.6838, 0.8351, 0.6171], ["Zr", 0.8402, 0.812, 0.9338], ["O", 0.1818, 0.3268, 0.6113], ["Y", 0.0951, 0.159, 0.9458], ["O", 0.0135, 0.4947, 0.6135], ["O", 0.3274, 0.6585, 0.6131], ["O", 0.2963, 0.3493, 0.7221], ["Zr", 0.3694, 0.2313, 0.6992], ["Y", 0.8249, 0.3062, 0.6408], ["Zr", 0.0544, 0.3634, 0.8192], ["O", 0.0775, 0.5282, 0.6743], ["O", 0.329, 0.0518, 0.9017], ["Y", 0.018, 0.3112, 0.7063], ["O", 0.226, 0.7835, 0.7826], ["Y", 0.2921, 0.3864, 0.863], ["O", 0.1564, 0.856, 0.6119], ["Zr", 0.4992, 0.6253, 0.8137], ["O", 0.8607, 0.6688, 0.9095], ["N", 0.5018, 0.0185, 0.9613], ["Zr", 0.6569, 0.058, 0.8188], ["Y", 0.8766, 0.0374, 0.6439], ["O", 0.5017, 0.4879, 0.9648], ["O", 0.4169, 0.4222, 0.9073], ["O", 0.483, 0.8025, 0.8113], ["Y", 0.4785, 0.292, 0.9392], ["O", 0.4774, 0.1488, 0.6666], ["N", 0.5062, 0.426, 0.6792], ["Y", 0.2423, 0.7139, 0.7001], ["O", 0.8286, 0.6641, 0.9654], ["O", 0.268, 0.8212, 0.6591], ["Y", 0.028, 0.6659, 0.6404], ["O", 0.1448, 0.8224, 0.9656], ["O", 0.8757, 0.8785, 0.7759], ["Y", 0.4297, 0.8016, 0.7624], ["O", 0.6653, 0.8235, 0.9639], ["N", 0.2441, 0.5939, 0.7401], ["O", 0.5016, 0.6127, 0.8584], ["N", 0.8477, 0.1669, 0.6125], ["O", 0.0007, 0.4953, 0.9657], ["N", 0.6819, 0.3376, 0.6136], ["Y", 0.4984, 0.8415, 0.6396], ["N", 0.0699, 0.8487, 0.8459], ["O", 0.9694, 0.9642, 0.9672], ["N", 0.1943, 0.0495, 0.6797]]}, "definitions": "The barrier for holes is the channel's valence edge less the insulator's, and that for electrons is the insulator's conduction edge less the channel's. By our own rule, the glass's valence edge passes over one filled level for every 20 anions, which in oxides usually puts it 0.2 to 0.7 eV under the highest, and with nitrogen can put it further. Its conduction edge passes over up to as many empty levels that are spread over fewer than ten atoms.", "run_times": ["r²SCAN and HSE06 on the channel's crystal (8 atoms): 8 s on 16 vCPUs (Intel Xeon).", "melt, quench and vibrations of the glass with PET-MAD, 6 runs (98 atoms): 1,208 to 3,097 s each on 4 vCPUs (AMD EPYC).", "r²SCAN relaxation of the glass in the DFT code, 6 runs (98 atoms): 235 to 694 s each on 16 vCPUs (Intel Xeon).", "levels of the glass in the DFT code, once with HSE06 and twice with dielectric-dependent PBE0, 6 runs (98 atoms): 285 to 454 s each on 16 vCPUs (AMD EPYC, Intel Xeon).", "melt and quench of the insulator on the channel with PET-MAD, 10 runs (277 atoms): 900 to 1,096 s each on 16 vCPUs (AMD EPYC, Intel Xeon).", "r²SCAN relaxation of the stack in the DFT code, 10 runs (373 atoms): 287 to 965 s each on 16 vCPUs (Intel Xeon)."]}